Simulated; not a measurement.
{"formula": "Fe10O11", "space_group": "P-1", "property": "a calculation that gave no result", "of": {"calculation": "a slab", "settings": {"faces": 3, "most_electrons": 3000, "hybrid_electrons": 1650, "states": true, "thickness": 12, "hybrid": true}, "face": "(1 0 0)"}, "method": {"name": "a slab, for the crystal as relaxed in r²SCAN+U (U = 2.5 eV on Fe)", "program": "dft"}, "notes": ["Those differ slightly, which adds to the error of any difference between the runs, and can by itself fail a check.", "The remaining notes are on the crystal's structure and ground state.", "In our tests on oxides, the gap in r²SCAN with a U missed measured ones by 0.5 eV on average, and was about as often too wide as too narrow.", "r²SCAN+U can choose the wrong magnetic order, or give one to a crystal that really has none."], "caution": "The crystal's structure or ground state is in some doubt; see the notes after the results.", "structure": {"cell": {"a": 6.68, "b": 6.841, "c": 10.635, "alpha": 97.2, "beta": 103.52, "gamma": 108.25}, "sites": [["Fe", "1a", 0, 0, 0], ["Fe", "1b", 0, 0, 0.5], ["Fe", "2i", 0.082, 0.4416, 0.1353], ["Fe", "2i", 0.0914, 0.4642, 0.6416], ["Fe", "2i", 0.1675, 0.9157, 0.2763], ["Fe", "2i", 0.2627, 0.3609, 0.4033], ["Fe", "2i", 0.2736, 0.3484, 0.91], ["Fe", "2i", 0.3529, 0.8157, 0.5495], ["Fe", "2i", 0.369, 0.8248, 0.0515], ["Fe", "2i", 0.4429, 0.2581, 0.6867], ["Fe", "2i", 0.4694, 0.2695, 0.1853], ["O", "2i", 0.027, 0.7178, 0.5485], ["O", "2i", 0.0629, 0.739, 0.0756], ["O", "2i", 0.1321, 0.1843, 0.7024], ["O", "2i", 0.1514, 0.171, 0.1971], ["O", "2i", 0.2378, 0.6537, 0.3366], ["O", "2i", 0.2265, 0.608, 0.8395], ["O", "2i", 0.3184, 0.0856, 0.4675], ["O", "2i", 0.3456, 0.1189, 0.9941], ["O", "2i", 0.397, 0.5294, 0.1183], ["O", "2i", 0.428, 0.5547, 0.6224], ["O", "2i", 0.4785, 0.0094, 0.2516]], "relaxed_in": "r²SCAN+U (U = 2.5 eV on Fe)", "starting_structure": "a calculated one from the Materials Project"}, "ground_state": {"method": "r²SCAN+U", "program": "dft", "energy_above_hull_meV_per_atom": 41, "magnetic_order": "antiferromagnetic"}, "notes_on_the_results": {"notes": ["The slab of (1 0 0) gave no values. A run needed more time or memory than it was given.", "The remaining notes are on the crystal's structure and ground state.", "The lowest calculated mixture of competing phases rests on the fitted energy of Fe, with which that metal's compounds are usually off by 0.1 eV for each of its atoms, and seldom by over 0.3. Alloys and other metal-rich compounds of Fe are left out in r²SCAN+U, and one of them might lower the mixture."]}, "run_times": {"this_calculation": ["The learned potential PET-OMat, first guess at the structure, which DFT may not use (84 atoms): 9 s on 4 vCPUs (Intel Xeon).", "The learned potential PET-OMat, screening and relaxations of candidate slabs, 6 runs: from 10 s (at most 96 atoms) to 8.7 min (at most 185 atoms, 6 faces) on 16 vCPUs (AMD EPYC), summing to 22 min.", "r²SCAN+U single point, 2 runs (252 atoms, spin-polarised, cell with vacuum): 30 min (15 k-points) and 59 min (6 k-points) on 32 vCPUs (Intel Xeon).", "r²SCAN+U single point, 3 runs (spin-polarised): from 29 s (84 atoms, 18 k-points) to 15 min (168 atoms, 15 k-points, cell with vacuum) on 16 vCPUs, summing to 19 min.", "r²SCAN+U relaxation in a fixed cell, 2 runs (spin-polarised, cell with vacuum): 61 min (168 atoms, 6 k-points, 9 steps) and 85 min (252 atoms, 8 k-points, 10 steps) on 32 vCPUs (Intel Xeon).", "r²SCAN+U relaxation in a fixed cell, 2 runs (84 atoms, spin-polarised, 6 steps): 9.3 min (18 k-points) and 30 min (60 k-points) on 16 vCPUs (Intel Xeon).", "r²SCAN+U single point with band energies (252 atoms, 15 k-points, bands at 17 k-points, spin-polarised, cell with vacuum): 55 min on 32 vCPUs (Intel Xeon).", "r²SCAN+U single point with band energies, 2 runs (84 atoms, bands at 1 k-point, spin-polarised): 22 s (6 k-points) and 28 s (12 k-points) on 16 vCPUs (AMD EPYC).", "r²SCAN+U single point, with its SCF unconverged, 4 runs (252 atoms, 4 k-points, spin-polarised, cell with vacuum): 2.5 to 4.0 h each on 32 vCPUs, summing to 12 h.", "r²SCAN+U single point, out of memory, 2 runs (252 atoms, 4 k-points, spin-polarised, cell with vacuum): 54 to 67 s each on 32 vCPUs (Intel Xeon).", "r²SCAN+U relaxation in a fixed cell, with its SCF unconverged, 2 runs (168 atoms, 4 k-points, spin-polarised, cell with vacuum): 53 to 87 min each on 32 vCPUs (Intel Xeon).", "r²SCAN+U relaxation in a fixed cell, out of memory (168 atoms, 4 k-points, spin-polarised, cell with vacuum): 17 s on 32 vCPUs (AMD EPYC).", "HSE06 single point with band energies (84 atoms, 6 k-points, bands at 3 k-points, spin-polarised): 3.8 min on 32 vCPUs (AMD EPYC).", "PBEsol+U single point, 2 runs (84 atoms, 4 k-points, spin-polarised): 28 to 32 s each on 16 vCPUs (AMD EPYC).", "PBEsol+U search for the lowest filling of the orbitals (84 atoms, 4 k-points, spin-polarised, light settings): 14 min on 16 vCPUs (AMD EPYC).", "HSE06 single point with band energies (84 atoms, 6 k-points, bands at 3 k-points, spin-polarised): 3.5 h on 32 vCPUs (AMD EPYC).", "Together these used 764 vCPU-hours."]}}